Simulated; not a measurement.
{"step": "H in the O vacancy + H on a nearby anion → the vacancy + H₂, in a cell of charge +2", "site": "a vacancy of O", "place": "0.1 Å into the In₀.₅Ga₀.₅As from interface 1, the upper cation-terminated (001) face of In₀.₅Ga₀.₅As under Al₂O₃", "stack": "Al₂O₃ on cation-terminated In₀.₅Ga₀.₅As(001)", "series": ["the reactions of one O vacancy (at O106, a vacancy of O) in a stack of Al₂O₃ on cation-terminated In₀.₅Ga₀.₅As(001), by the reagent", "the step H in the O vacancy + H on a nearby anion → the vacancy + H₂, in a cell of charge +2, at the O vacancy of amorphous Al₂O₃ in a stack of Al₂O₃ on cation-terminated In₀.₅Ga₀.₅As(001), by its depth at interface 1, the upper cation-terminated (001) face of In₀.₅Ga₀.₅As under Al₂O₃"], "model": "The clean cell has 262 atoms and is 11.8 × 11.7 Å in the plane. It repeats 19 Å of In₀.₅Ga₀.₅As and 13 Å of amorphous Al₂O₃, with no vacuum. The cell is a periodic stack of 19 Å of In₀.₅Ga₀.₅As(001), at its own r²SCAN lattice in the plane, and 13 Å of amorphous Al₂O₃, of about 3.2 g/cm³. The alloy is ordered, with In and Ga in alternate planes that are normal to the interface. The channel's two faces have 19 In–O, 14 Ga–O and 2 Ga–H bonds. The film has just enough oxygen to close every shell. The learned potentials NEP89 and PET-MAD melted the film and cooled it over about 140 ps, with restraints that kept the faces' chosen bonds, the layers and a small dipole, and kept it from crystallising. It was chosen from several such quenches for a clean gap and a weak field in the channel, in r²SCAN. r²SCAN made and undid 12 defects in it, to let it settle, and relaxed its atoms and its period. A real interface has many local structures, and this is only one model. The disorder of so small a cell leaves a built-in field of about 0.5 V/nm in the film, in HSE06, which shifts its levels with depth.", "method": "Plane-wave PAW DFT in our DFT code, with waves that fade out about a cutoff of 510 eV and end at 561, the one k-point (¼, ¼, ¼) and 0.01 eV of Gaussian smearing. A model of springs sketched routes for this step, with its possible partners and the sides from which they meet. A learned potential followed those, and proposed 4 routes. The meta-GGA r²SCAN took a single point at each one's top, and relaxed the ends of each, with all atoms free in a fixed lattice. It ran a climbing-image nudged elastic band of five inner images on 2 of them, and the one with about the lowest top is given, with a preference for the named bonds and for low ends. The screened hybrid HSE06 then relaxed that route's ends and band again. The values in the double range-separated hybrid HISS are single points on HSE06's structures. A charge's periodic images are removed by this study's own solution of Komsa and Pasquarello's model for layered dielectrics. A band edge is the bulk's in the same functional, lined up by the potential in its layer. Every functional's start, top and end were solved with a search for lower electronic states. This is one step at one site of one model, and another mechanism can be lower. The energies have no vibrations, tunnelling or temperature.", "known_errors": "Against 10 measured activation energies of H₂'s reaction with dangling bonds and of the H's loss, with zero-point terms, HSE06 was 0.35 eV off on average (16% of their size). That missed our marks, but beat predicting no change between like cases. The others' mean misses were: HISS 0.36 eV (17%), r²SCAN 0.39 eV (18%). At the Si and Ge of a channel, its barriers counted from H₂ in the gas were on average 0.33 eV too low (21%), and its energies to free an H atom 0.48 eV too high (18%). Some of the measured barriers count from H₂ dissolved in the oxide, which could move that first error by 0.1 eV (6%) either way. Those are all in Si, SiGe, SiC or SiO₂, and no other material's, passivant's or step's energy was checked. In 162 cases drawn at random, a wider search from another seed found a top over 0.1 eV lower in r²SCAN for 11, by up to 1.05 eV (65% of its barrier). In 124 cases, VASP's r²SCAN barrier on the same structures differed by 0.01 eV on average (0.9%).", "notes": ["In r²SCAN another route's end, with the products placed otherwise, lies 0.31 eV under this one's, so the barrier from there is that much higher."], "conventions": "The reaction energy is the end's less the start's. Each is this route's own local minimum, with the reactants or the products side by side, and their lowest form can lie well under it. Atoms keep their numbers in the clean stack, but for added ones and the site's own H, which follow those, and z runs across the layers. Each near atom is given in one periodic image, so a bond may cross the cell's edge. An IAO charge is an atom's charge in our DFT code's intrinsic atomic orbitals. This thin cell's gap is wider than the bulk's, so it can hold a carrier on atoms that it would leave in a thick layer.", "bonds_in_HSE06": {"broken": ["In103–H263", "Ga104–H263", "O235–H264"], "formed": ["In101–O235", "H263–H264"]}, "barrier_eV": {"HSE06": 1.51, "HISS": 1.67, "r²SCAN": 1.36}, "reverse_barrier_eV": {"HSE06": 0.14, "HISS": 0.21, "r²SCAN": 0.12}, "reaction_energy_eV": {"HSE06": 1.36, "HISS": 1.46, "r²SCAN": 1.24}, "agreement_of_the_functionals": {"spread_of_the_barrier": "0.31 eV, or 21% of HSE06's barrier", "all_give_the_reaction_energy_one_sign": true}, "paths": {"HSE06": {"distance_along_it_angstrom": [0.0, 0.63, 1.29, 1.94, 2.54, 3.38, 3.91], "uncorrected_energy_eV": [0.0, 0.04, 0.44, 1.51, 1.45, 1.38, 1.37], "lengths_angstrom": {"In101–O235": [3.21, 3.23, 3.15, 3.03, 2.71, 2.46, 2.42], "In103–H263": [1.88, 1.88, 1.88, 2.16, 2.32, 2.42, 2.44], "Ga104–H263": [1.74, 1.75, 2.15, 2.45, 2.4, 2.41, 2.42], "Al177–H263": [3.05, 2.98, 2.85, 2.69, 2.68, 2.66, 2.68], "O235–H264": [0.96, 0.97, 0.98, 1.5, 1.94, 2.52, 2.63], "H263–H264": [2.54, 2.34, 1.62, 0.86, 0.77, 0.76, 0.76]}}, "r²SCAN": {"distance_along_it_angstrom": [0.0, 0.1, 1.13, 1.74, 2.33, 2.68, 3.47], "uncorrected_energy_eV": [0.0, 0.0, 0.51, 1.36, 1.31, 1.29, 1.25], "lengths_angstrom": {"In101–O235": [3.21, 3.19, 3.13, 3.0, 2.69, 2.57, 2.45], "In103–H263": [1.88, 1.88, 1.89, 2.14, 2.3, 2.33, 2.43], "Ga104–H263": [1.72, 1.72, 2.16, 2.45, 2.4, 2.4, 2.42], "Al177–H263": [3.04, 3.04, 2.82, 2.68, 2.7, 2.69, 2.68], "O235–H264": [0.97, 0.97, 0.99, 1.51, 1.92, 2.08, 2.61], "H263–H264": [2.54, 2.53, 1.55, 0.86, 0.77, 0.76, 0.76]}}}, "hydrogen's_vibrations_in_r²SCAN": {"moving_atoms_with_all_others_held": ["H263", "H264"], "harmonic_modes_per_cm": {"start": [310, 530, 757, 1007, 1587, 3587], "top": [358, 454, 761, 1067, 1240, 2477], "end": [239, 377, 436, 594, 715, 4135]}, "note": "The top's unstable mode needs atoms that are held here, so it isn't among these, and the top's zero-point term keeps a mode too many.", "zero_point_energy_to_add_eV": {"barrier": {"H": -0.088, "D": -0.062}, "reverse_barrier": {"H": -0.009, "D": -0.006}, "reaction_energy": {"H": -0.08, "D": -0.056}}}, "rates": {"about": "Estimates as (kT/h) exp(−barrier/kT), with any zero-point term above, and with no entropy or tunnelling. They are for atoms that already lie as at that end, so the supply of a reactant isn't in them. A barrier under 0.15 eV has none, nor has a path with no top between its ends, or an end that is held or that lies over a dip. The isotope ratio is from the harmonic partition functions of the modes above. An error of 0.1 eV is a factor of 18 at 125 °C, and of 6 at 400 °C.", "forward at 125 °C": {"log10_per_second": {"HSE06": -5.1, "HISS": -7.1, "r²SCAN": -3.2}, "spread_in_decades": 3.9, "rate_over_that_with_D_for_every_moving_H": 2.1}, "forward at 400 °C": {"log10_per_second": {"HSE06": 2.5, "HISS": 1.3, "r²SCAN": 3.6}, "spread_in_decades": 2.3, "rate_over_that_with_D_for_every_moving_H": 1.5}, "reverse at 125 °C": {"log10_per_second": {"HISS": 10.4}, "rate_over_that_with_D_for_every_moving_H": 1.4}, "reverse at 400 °C": {"log10_per_second": {"HISS": 11.6}, "rate_over_that_with_D_for_every_moving_H": 1.3}}, "electrons_in_HSE06": {"gap of In₀.₅Ga₀.₅As, eV": 0.52, "start": {"iao_charges": {"H263": -0.18, "H264": 0.4, "Al177": 1.35, "Ga104": 0.45, "In103": 0.62, "O235": -0.77}}, "top": {"iao_charges": {"H263": -0.15, "H264": 0.2, "Al177": 1.33, "Ga104": 0.51, "In103": 0.68, "O235": -0.88}, "localised orbitals over the valence edge of In₀.₅Ga₀.₅As": [{"eV": 1.02, "spin": "both", "filling": 0.0, "largest_shares": {"Ga104": 0.09, "In99": 0.07, "As96": 0.07, "In103": 0.06}}]}, "end": {"iao_charges": {"H263": 0.04, "H264": 0.07, "Al177": 1.31, "Ga104": 0.52, "In103": 0.68, "O235": -0.91}, "localised orbitals over the valence edge of In₀.₅Ga₀.₅As": [{"eV": 1.0, "spin": "both", "filling": 0.0, "largest_shares": {"Ga104": 0.11, "In99": 0.1, "As96": 0.08, "As95": 0.05}}]}}, "ends_in_HSE06": {"start": [{"atom": "H263", "bonds_angstrom": {"Ga104": 1.735, "In103": 1.876}, "bond_angles_degrees": [145.9]}, {"atom": "H264", "bonds_angstrom": {"O235": 0.965}}, {"atom": "Al177", "bonds_angstrom": {"O149": 1.759, "O173": 1.799, "O116": 1.846, "O235": 1.903}, "bond_angles_degrees": [99.1, 103.7, 108.3, 111.7, 115.0, 117.0]}, {"atom": "Ga104", "bonds_angstrom": {"H263": 1.735, "O116": 1.931, "As95": 2.41, "As96": 2.528}, "bond_angles_degrees": [92.4, 93.1, 99.1, 104.4, 127.9, 132.2]}, {"atom": "In103", "bonds_angstrom": {"H263": 1.876, "O115": 2.113, "As93": 2.578, "As92": 2.612}, "bond_angles_degrees": [93.5, 99.4, 109.7, 113.8, 116.7, 121.9]}, {"atom": "O235", "bonds_angstrom": {"H264": 0.965, "Al177": 1.903, "Al180": 1.941}, "bond_angles_degrees": [106.9, 109.9, 143.0]}], "end": [{"atom": "H263", "bonds_angstrom": {"H264": 0.76}}, {"atom": "H264", "bonds_angstrom": {"H263": 0.76}}, {"atom": "Al177", "bonds_angstrom": {"O235": 1.769, "O149": 1.78, "O173": 1.826, "O116": 1.93}, "bond_angles_degrees": [105.6, 106.9, 109.3, 110.2, 111.8, 112.9]}, {"atom": "Ga104", "bonds_angstrom": {"O116": 1.899, "As95": 2.38, "As96": 2.507}, "bond_angles_degrees": [95.2, 131.1, 133.7]}, {"atom": "In103", "bonds_angstrom": {"O115": 2.121, "As93": 2.553, "As92": 2.562}, "bond_angles_degrees": [112.3, 121.4, 125.7]}, {"atom": "O235", "bonds_angstrom": {"Al177": 1.769, "Al180": 1.83, "In101": 2.424}, "bond_angles_degrees": [93.5, 103.4, 142.8]}]}, "near_atoms_in_HSE06_angstrom": {"start": {"H264": [-0.68, 0.31, 0.32], "H263": [1.29, -0.93, -0.7], "O235": [-0.59, 0.96, 1.02], "Al177": [1.17, 0.9, 1.74], "In103": [0.28, -2.45, -1.14], "O173": [1.14, -0.76, 2.42], "O116": [2.45, 1.18, 0.44], "Ga104": [2.5, 0.19, -1.22], "Al180": [-2.33, 1.79, 1.26], "O115": [0.08, -3.06, 0.87], "Al170": [0.16, -2.27, 2.48], "As95": [1.27, 1.9, -2.4], "As92": [-1.67, -1.31, -2.44], "O112": [-3.51, 0.94, 0.27], "In101": [0.0, 3.68, -0.58], "Ga100": [-3.42, 0.05, -1.41], "O149": [1.12, 2.05, 3.07], "O113": [-1.9, 3.38, 0.67], "O137": [-2.58, -3.19, 0.72], "O209": [3.4, 0.65, 2.66], "O211": [-2.99, 1.62, 2.94], "O167": [0.41, 4.1, 1.71], "Al174": [2.39, -0.52, 3.78], "Al248": [-1.27, -4.28, 0.88], "Al246": [4.04, 1.69, 1.28], "As96": [4.18, -1.45, -2.17], "Al138": [0.04, 3.47, 3.49], "As93": [1.49, -4.29, -2.49], "O256": [3.31, 3.26, 2.21], "Al233": [2.96, 2.23, 3.9]}, "top, those over 0.1 Å from the start": {"H264": [0.0, 0.0, 0.0], "H263": [0.51, -0.52, -0.46], "O235": [-0.5, 1.03, 0.98], "In103": [0.04, -2.51, -1.16], "Ga104": [2.62, 0.41, -1.28], "Al180": [-2.15, 1.73, 1.24], "As92": [-1.73, -1.3, -2.57], "O112": [-3.41, 0.98, 0.23], "As96": [4.1, -1.42, -2.1]}, "end, those over 0.1 Å from the start": {"H264": [0.65, -0.54, -0.55], "H263": [1.13, -0.96, -0.14], "O235": [-0.5, 1.33, 0.91], "Al177": [1.05, 0.99, 1.69], "In103": [-0.03, -2.79, -1.27], "Ga104": [2.76, 0.43, -1.28], "In101": [-0.06, 3.35, -0.36], "O113": [-2.03, 3.47, 0.69], "As93": [1.51, -4.4, -2.51]}}, "other_routes_in_r²SCAN": ["Its top lies 0.19 eV over the given one's."], "run_times": ["r²SCAN relaxation in our DFT code (262 atoms): 176 s on 16 vCPUs (AMD EPYC).", "r²SCAN single point with a search for lower states in our DFT code, 4 runs (262 to 263 atoms): 114 to 293 s each on 32 vCPUs (AMD EPYC, Intel Xeon).", "sketches of the reaction's routes from a model of springs: 5 s on 2 vCPUs (AMD EPYC).", "searches for saddles and their ends with a learned potential, and not DFT (263 atoms): 68 s on one shared H100.", "r²SCAN single point in our DFT code, 4 runs (263 atoms): 158 to 219 s each on 16 vCPUs (AMD EPYC 9755, Intel Xeon).", "r²SCAN relaxation of a reaction's end in our DFT code, 8 runs (263 atoms): 210 to 852 s each on 16 vCPUs (AMD EPYC 9755, AMD EPYC 9R45, Intel Xeon, Intel Xeon 6975P-C, Intel Xeon Platinum 8375C).", "r²SCAN elastic band in our DFT code, 2 runs (263 atoms): 1,661 to 2,106 s each on 32 vCPUs (AMD EPYC, AMD EPYC 9755).", "HSE06 relaxation in our DFT code (262 atoms): 330 s on 32 vCPUs (AMD EPYC).", "HSE06 single point with a search for lower states in our DFT code (262 atoms): 55 s on one H200.", "HSE06 relaxation of a reaction's end in our DFT code (263 atoms): 533 s on 32 vCPUs (AMD EPYC 9755).", "HSE06 relaxation of a reaction's end in our DFT code (263 atoms): 19 s on one H100.", "HSE06 elastic band in our DFT code (263 atoms): 135 s on one H100.", "HSE06 single point with a search for lower states in our DFT code, 3 runs (263 atoms): 661 to 1,453 s each on 60 vCPUs (AMD EPYC, Intel Xeon).", "HISS single point with a search for lower states in our DFT code, 3 runs (263 atoms): 806 to 2,188 s each on 60 vCPUs (AMD EPYC, Intel Xeon).", "HISS single point with a search for lower states in our DFT code (262 atoms): 74 s on one H100.", "r²SCAN displacements of hydrogen in our DFT code, 3 runs (263 atoms): 509 to 828 s each on 16 vCPUs (AMD EPYC)."]}